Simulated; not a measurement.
{"formula": "Fe4As5O13", "space_group": "P-1", "property": "Bader charges", "method": {"name": "r²SCAN+U (U = 2.5 eV on Fe), with Bader's analysis of the density", "program": "our DFT code", "known_error": "In our tests on over 100 crystals, our DFT code's and VASP's mean charges of an element differed by 0.01 e in the median, and by about 0.3 e at most, in perchlorates, where our DFT code's match a calculation with all the electrons."}, "notes": ["Sites are numbered by element in the order of the structure's list, and are given only where an element's atoms differ by 0.05 e or more.", "A Bader charge is not an oxidation state: in a salt it's usually smaller, and in an alloy it also counts how the atoms share the space.", "Our own script averages the atoms' charges, and gives any maximum of the density on a bond between two like atoms of a non-metal or metalloid to those atoms.", "The remaining notes are on the crystal's structure and ground state.", "In our tests on oxides, the gap in r²SCAN with a U missed measured ones by 0.5 eV on average, and was about as often too wide as too narrow.", "r²SCAN+U can choose the wrong magnetic order, or give one to a crystal that really has none."], "caution": "The crystal's structure or ground state is in some doubt; see the notes after the results.", "structure": {"cell": {"a": 9.02, "b": 9.176, "c": 9.186, "alpha": 94.14, "beta": 115.94, "gamma": 112.76}, "sites": [["Fe", "1a", 0, 0, 0], ["Fe", "1b", 0, 0, 0.5], ["Fe", "2i", 0.2669, 0.2016, 0.3827], ["Fe", "2i", 0.3494, 0.3835, 0.8035], ["Fe", "2i", 0.4688, 0.218, 0.106], ["As", "2i", 0.1007, 0.7962, 0.3008], ["As", "2i", 0.1609, 0.8379, 0.8317], ["As", "2i", 0.2138, 0.4303, 0.0968], ["As", "2i", 0.2962, 0.5506, 0.5399], ["As", "2i", 0.4681, 0.0964, 0.7383], ["O", "2i", 0.0052, 0.1493, 0.3546], ["O", "2i", 0.0186, 0.3665, 0.8914], ["O", "2i", 0.0936, 0.2059, 0.6855], ["O", "2i", 0.1399, 0.9697, 0.2219], ["O", "2i", 0.1435, 0.2388, 0.1479], ["O", "2i", 0.2186, 0.0207, 0.9709], ["O", "2i", 0.2632, 0.0658, 0.5514], ["O", "2i", 0.2923, 0.5656, 0.7341], ["O", "2i", 0.3658, 0.9177, 0.8006], ["O", "2i", 0.3724, 0.4105, 0.0378], ["O", "2i", 0.376, 0.3964, 0.5818], ["O", "2i", 0.4739, 0.2441, 0.8761], ["O", "2i", 0.4908, 0.2651, 0.3709]], "relaxed_in": "r²SCAN+U (U = 2.5 eV on Fe)", "starting_structure": "a measured one from the Crystallography Open Database"}, "values": {"mean_charges_e": {"Fe": 1.85, "As": 1.8, "O": -1.26}, "charges_of_unlike_sites_e": {"Fe1": 1.97, "Fe2": 1.97, "Fe3": 1.96, "Fe4": 1.95, "Fe5": 1.52, "As1": 1.82, "As2": 1.82, "As3": 1.82, "As4": 1.75, "As5": 1.8}, "mean_basin_volumes_Å3": {"Fe": 8.4, "As": 18.1, "O": 13.6}}, "ground_state": {"method": "r²SCAN+U", "program": "our DFT code", "energy_above_hull_meV_per_atom": 0, "magnetic_order": "ferrimagnetic", "kind_of_order_is_decided_in_this_method": false}, "notes_on_the_results": {"notes": ["The remaining notes are on the crystal's structure and ground state.", "The magnetic order is undecided, since the lowest states are too close to rank with confidence."]}, "run_times": {"this_property": ["Our DFT code, r²SCAN+U single point with Bader charges (44 atoms, 4×4×4 k-mesh, spin-polarised): 2.8 min on 16 vCPUs (AMD EPYC)."]}}